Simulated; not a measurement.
{"formula": "Sr12As5N2", "space_group": "C2/m", "property": "Bader charges", "method": {"name": "r²SCAN+rVV10, with Bader's analysis of an all-electron density by linearised augmented plane waves (LAPW), on the structure that was relaxed by PAW", "program": "The DFT code, after a first analysis in the DFT code", "known_error": "LAPW is used since a first analysis by PAW showed a very flat density between the atoms. There a small change of the density can create, remove or multiply the electrons outside the atoms, and the DFT code warns that even a small error or strain can change an atom's charge by over 1 e. We give no figure for LAPW's own error, and these values are for one functional, one volume and one k-mesh, and for its default basis. A larger basis can still change or remove a faint maximum."}, "notes": ["Sites are numbered by element in the order of the structure's list, and are given only where an element's atoms differ by 0.05 e or more.", "A Bader charge is not an oxidation state: in a salt it's usually smaller, and in an alloy it also counts how the atoms share the space.", "Our own script averages the atoms' charges, and gives any maximum of the density on a bond between two like atoms of a non-metal or metalloid to those atoms.", "Electrons between the atoms, as in an electride, count as an atom's unless the density has a maximum there."], "caution": "The crystal's structure or ground state is in some doubt; see the notes after the results.", "values": {"mean_charges_e": {"Sr": 1.27, "As": -2.22, "N": -2.04}, "charges_of_unlike_sites_e": {"Sr1": 0.95, "Sr2": 1.34, "Sr3": 1.36, "Sr4": 1.29, "As1": -2.25, "As2": -2.18, "As3": -2.26}, "mean_basin_volumes_Å3": {"Sr": 25.2, "As": 54.3, "N": 23.7}}, "structure": {"cell": {"a": 17.02, "b": 7.844, "c": 9.711, "beta": 106.56}, "sites": [["Sr", "4i", 0.0036, 0, 0.3234], ["Sr", "4i", 0.4988, 0, 0.3148], ["Sr", "8j", 0.1498, 0.251, 0.0721], ["Sr", "8j", 0.1618, 0.2568, 0.5832], ["As", "2a", 0, 0, 0], ["As", "4i", 0.3068, 0, 0.1511], ["As", "4i", 0.314, 0, 0.6603], ["N", "4h", 0, 0.2471, 0.5]], "relaxed_in": "r²SCAN+rVV10", "starting_structure": "a calculated one from the Alexandria database"}, "ground_state": {"method": "r²SCAN+rVV10", "program": "dft", "energy_above_hull_meV_per_atom": 74, "magnetic_order": "ferromagnetic", "kind_of_order_is_decided_in_this_method": false}, "notes_on_the_results": {"notes": ["LAPW finds no maxima of the density that belong to no atom, but a small change of the density could create some.", "A run by PAW on the same build, with a cutoff of 700 eV, has no electrons outside the atoms, and the same charges within 0.01 e.", "The LAPW run was spin-polarised, and its cell of 19 atoms ended with an absolute magnetisation of 2.82 μB, for the first analysis's 2.82. Its warning lost_moment compares with the moments that it began with.", "The remaining notes are on the crystal's structure and ground state.", "The magnetic order is undecided, since a rougher run with opposed spins, which are slight within the atomic spheres, ended near or below parallel spins and wasn't followed up. DFT often gives a metal weak moments that the real one lacks, so this one's may not be real."]}, "run_times": {"this_property": ["r²SCAN+rVV10 single point with Bader charges (19 atoms, 162 k-points, spin-polarised): 4.0 min on 16 vCPUs (Intel Xeon).", "r²SCAN+rVV10 all-electron LAPW single point with Bader charges (19 atoms, 162 k-points, spin-polarised): 3.4 min on 16 vCPUs (Intel Xeon).", "r²SCAN+rVV10 single point with Bader charges (19 atoms, 162 k-points, spin-polarised, 700 eV cutoff): 2.9 min on 16 vCPUs (Intel Xeon).", "Together these used 2.8 vCPU-hours."]}}